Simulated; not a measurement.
{"formula": "PtGa", "space_group": "P2_13", "property": "Seebeck coefficient against doping and temperature", "of": {"carriers": "holes"}, "method": {"name": "Boltzmann equation at a constant relaxation time, on r²SCAN's bands with spin–orbit coupling", "program": "The DFT code and BoltzTraP2 26.3.1", "known_error": "In our tests on six undoped semimetals at 300 K, it had the wrong sign in four, and missed the measured coefficients by 9 to 177 μV/K. In later tests with the DFT code on ScAs and WSi₂, whose bands overlap by over 1 eV, it had the right signs, and missed their small coefficients by up to 7 μV/K. Our only test on a doped crystal whose bands overlap by over 0.1 eV in r²SCAN was Cu₃SbSe₄, which is really a semiconductor, and there it missed measured coefficients by up to 340 μV/K."}, "notes": ["Each mass is that of one parabolic band with as many holes and the same conductivity or Seebeck coefficient. Those are of the holes alone, and count the undoped crystal's own among them.", "While one sign of carrier conducts, the coefficient depends on how the relaxation time changes with energy, and not on its length. The second set of values has scattering in proportion to the density of states, which in doped crystals missed measurements by more, nearly always falling short, and sometimes had the wrong sign. Among undoped semimetals it had the measured sign in CoSi, NbP, NbAs, TaAs and ScAs, but on r²SCAN's bands not in Fe₂VAl.", "Doping only moves the Fermi level in the static crystal's bands, which is crude at 10²¹ per cm³. Phonon drag and polarons are left out, and whether the crystal can be so doped or so heated isn't calculated.", "The remaining notes are on the crystal's structure and ground state.", "A real form can lie above another if it is made at high pressure or temperature. DFT can also misrank two forms, as r²SCAN puts rutile above anatase, and hcp Co above bcc."], "caution": "Some of these results are doubtful; see the notes after them.", "structure": {"cell": {"a": 4.919}, "sites": [["Pt", "4a", 0.3511, 0.3511, 0.3511], ["Ga", "4a", 0.657, 0.657, 0.657]], "relaxed_in": "r²SCAN", "starting_structure": "a calculated one from the Materials Project"}, "values": {"net_doping_per_cm3": [1e+18, 1e+19, 1e+20, 1e+21], "seebeck_coefficient_microvolt_per_K": {"300 K": [17, 17, 17, 16], "600 K": [30, 30, 30, 31], "900 K": [36, 36, 36, 40]}, "seebeck_coefficient_with_scattering_by_density_of_states_microvolt_per_K": {"300 K": [-5, -5, -5, -5], "600 K": [-18, -18, -18, -11], "900 K": [-31, -31, -30, -22]}, "conductivity_over_relaxation_time_1e18_per_ohm_m_s": {"300 K": [180, 180, 180, 210], "600 K": [180, 180, 180, 200], "900 K": [180, 180, 180, 200]}, "undoped_seebeck_coefficient_microvolt_per_K": {"300 K": 17, "600 K": 30, "900 K": 36}, "undoped_seebeck_coefficient_with_scattering_by_density_of_states_microvolt_per_K": {"300 K": -5, "600 K": -18, "900 K": -31}, "undoped_conductivity_over_relaxation_time_1e18_per_ohm_m_s": {"300 K": 180, "600 K": 180, "900 K": 180}, "undoped_carriers_of_each_sign_per_cm3": {"300 K": 1.2e+21, "600 K": 1.3e+21, "900 K": 1.4e+21}, "fermi_level_below_the_valence_band_top_eV": {"300 K": [0.3, 0.3, 0.31, 0.36], "600 K": [0.29, 0.29, 0.3, 0.35], "900 K": [0.27, 0.27, 0.28, 0.34]}, "conductivity_mass_in_electron_masses": {"300 K": [0.34, 0.34, 0.35, 0.4], "600 K": [0.37, 0.37, 0.38, 0.42], "900 K": [0.41, 0.41, 0.41, 0.45]}, "seebeck_mass_in_electron_masses": {"300 K": [1.7, 1.7, 1.7, 1.7], "600 K": [1.7, 1.7, 1.7, 1.8], "900 K": [1.8, 1.8, 1.8, 1.8]}, "highest_power_factor_over_relaxation_time_1e10_W_per_m_K2_s": {"300 K": 5.4, "600 K": 20, "900 K": 33}, "doping_at_that_power_factor_per_cm3": {"300 K": 4e+20, "600 K": 1e+21, "900 K": 1e+21}, "seebeck_coefficient_at_that_power_factor_microvolt_per_K": {"300 K": 17, "600 K": 31, "900 K": 40}, "overlap_of_these_bands_eV": 1.05}, "ground_state": {"method": "r²SCAN", "program": "dft", "energy_above_hull_meV_per_atom": 32, "magnetic_order": "none"}, "notes_on_the_results": {"notes": ["The undoped crystal's own electrons and holes change the coefficient by 10 μV/K or more up to 10²¹ per cm³ at 300 K, up to 10²¹ at 600 K and up to 10²¹ at 900 K, and the second set's often at heavier doping and lower temperature too. Those values hang on the overlap, and on giving electrons and holes the same relaxation time. HSE06 gives these bands no gap.", "The bands have an overlap of 1.05 eV, against an overlap of 1.26 eV without spin–orbit coupling. A narrow gap or an overlap can change much with the method, and these results with it.", "Within 0.3 eV of their top, the valence bands have maxima at a point near k = (0.49, 0, 0.47) (3 valleys, with one spin), at a point near k = (0.5, 0, 0.47) (6 valleys, with one spin, 0.01 eV lower), at a point near k = (0.17, 0.14, 0.14) (8 valleys, with one spin, 0.13 eV lower), at a point near k = (0.15, 0.15, 0.15) (one valley, with one spin, 0.23 eV lower) and further off at other points. Here k is in the reciprocal axes of the conventional cell. Valleys with a barrier of under 15 meV between them count as one. Where the coupling parts the spins, a valley that is named for a point may lie beside it.", "BoltzTraP2 interpolated the bands from 702 k-points that symmetry leaves distinct, and misses further points in and around the overlap by about 5 meV.", "If the real crystal has a gap, even HSE06 may leave it too narrow or closed, since the structure was relaxed without one, which can move the bonds that set it.", "The undoped values hang on the overlap, and the coefficient above all on the assumption that electrons and holes have the same relaxation time. At 300, 600 and 900 K the two sets disagree even in its sign, so the bands alone don't settle it.", "The highest power factor is sought among the dopings of 10¹⁷ to 10²¹ per cm³ that give the coefficient the carriers' own sign, and leave the Fermi level within 0.5 eV of the overlap. At 600 and 900 K it is still rising at one of those limits. At 300, 600 and 900 K its coefficient is under 100 μV/K in size, so the carriers' own conduction of heat would leave a poor thermoelectric.", "The remaining notes are on the crystal's structure and ground state.", "The crystal lies 32 meV per atom above another structure of this formula, one from Alexandria in space group P6_3/mmc."]}, "run_times": {"this_property": ["r²SCAN+SOC single point with band energies, 4 runs (8 atoms, 432 k-points): from 17 s (bands at 35 k-points) to 53 s (bands at 256 k-points) on 16 vCPUs (AMD EPYC), summing to 2.6 min.", "BoltzTraP2, band interpolation and Boltzmann transport (8 atoms, 14 bands, 702 irreducible k-points): 28 s on 4 vCPUs (AMD EPYC).", "BoltzTraP2, band interpolation and search for valleys (8 atoms, 14 bands, 702 irreducible k-points): 25 s on 4 vCPUs (AMD EPYC).", "Together these used 46 vCPU-minutes."]}}